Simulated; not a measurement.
{"formula": "AgCuPtF6", "space_group": "P4_2nm", "property": "Bader charges", "method": {"name": "r²SCAN+U (U = 3 eV on Cu), with Bader's analysis of the density", "program": "our DFT code", "known_error": "In our tests on over 100 crystals, our DFT code's and VASP's mean charges of an element differed by 0.01 e in the median, and by about 0.3 e at most, in perchlorates, where our DFT code's match a calculation with all the electrons."}, "notes": ["A Bader charge is not an oxidation state: in a salt it's usually smaller, and in an alloy it also counts how the atoms share the space.", "Our own script averages the atoms' charges, and gives any maximum of the density on a bond between two like atoms of a non-metal or metalloid to those atoms.", "The values leave out spin–orbit coupling.", "The remaining notes are on the crystal's structure and ground state.", "r²SCAN+U puts Cu's and Ag's filled d levels too high, so such a compound's gap is typically 1 to 2 eV too narrow, and can close."], "structure": {"cell": {"a": 5.006, "c": 10.127}, "sites": [["Ag", "2a", 0, 0, 0], ["Cu", "2a", 0, 0, 0.3253], ["Pt", "2a", 0, 0, 0.6661], ["F", "4c", 0.176, 0.176, 0.5154], ["F", "4c", 0.1971, 0.1971, 0.8052], ["F", "4c", 0.2215, 0.2215, 0.1752]], "relaxed_in": "r²SCAN+U (U = 3 eV on Cu)", "starting_structure": "a calculated one from the Alexandria database"}, "values": {"mean_charges_e": {"Ag": 0.87, "Cu": 0.98, "Pt": 1.92, "F": -0.63}, "mean_basin_volumes_Å3": {"Ag": 18.6, "Cu": 12.5, "Pt": 13.0, "F": 13.8}}, "ground_state": {"method": "r²SCAN+U", "program": "our DFT code", "energy_above_hull_meV_per_atom": 121, "magnetic_order": "none"}, "run_times": {"this_property": ["Our DFT code, r²SCAN+U single point with Bader charges (18 atoms, 144 k-points): 42 s on 4 vCPUs (AMD EPYC)."]}}